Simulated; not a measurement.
{"material": "Y₂C on 3C-SiC(001)", "family": "contacts to silicon carbide", "design": {"semiconductor": "3C-SiC", "face": "(001)", "contact": "Y2C"}, "name": "Y₂C on 3C-SiC(001)", "semiconductor": "3C-SiC", "semiconductor_face": "(001)", "contact": "Y2C", "contact_structure": "relaxed from COD 1531888", "contact_space_group": "R-3m", "spin": "none, so any magnetic order is left out", "terminating_element": null, "segregated_element": null, "method": "Periodic cells of alternating semiconductor and contact, each with two interfaces and its own orientation of the contact, which takes the strain. The learned potential PET-MAD chose each cell's endings and arrangement. Our DFT code then relaxed all but the semiconductor's middle in r²SCAN (PAW, 480 eV). A barrier joins r²SCAN's Fermi level to the bulk's HSE06 band edges through the electrostatic potential in that middle, with spin–orbit coupling in the valence edge. It and the interface energy are means of the cell's two interfaces. The interface energy is against the bulk semiconductor and the strained contact, whose strain energy is the learned potential's, at the chemical potentials given, which are in the middle of any range that is left free, and against the pure element for any added atoms. That with no reservoir has each cell at the potentials that favour it least, of those that the two crystals allow. A relaxation has settled once its forces are under 0.12 eV/Å and the next step promises under 0.03 eV, or once they are under 0.35 eV/Å and two steps have gained under 0.03 eV.", "check_against_measurements": {"summary": "This method failed its comparison with measurements on such contacts. Against 8 published barriers of cleanly laid or reacted contacts on bare 6H-SiC, it was 0.39 eV off (root mean square), and 0.18 eV too high on average. Seven more, on oxygen-covered 3C-SiC, were 0.71 eV too low. Over all 15, the difference between two contacts was 0.51 eV off, which is worse than the 0.41 eV of predicting none, and had the right sign in only 12 of 23 pairs that differ by 0.2 eV or more. Most compounds, and interface energies, are unchecked. The calculated gaps are 0.11 to 0.14 eV under the measured ones in Hara's thesis (Kyoto University). So these values are this method's, and aren't known to be a real contact's.", "properties": {}}, "notes": ["every interface is clean and at 0 K; the search lets the outer 3 to 4 Å of each crystal mix, which for a reactive metal can take up most or all of the contact, as that may be only 11 Å thick", "the search is short and can miss the lowest arrangement, and the barriers have no image lowering or band bending", "the k-mesh is shifted to leave out the zone's centre, so states at a band's very edge aren't sampled; a negative barrier means that the Fermi level lies in the band, and its size is rough", "VASP supplied the band edges' small steps from the k-mesh to the true extrema, and the spin–orbit shift"], "caution": "Some of these results are doubtful; see the notes after them.", "electron_barrier_eV": 0.56, "hole_barrier_eV": 1.66, "hse06_band_gap_eV": 2.22, "interface_energy_J_per_m2": 0.74, "interface_energy_with_no_reservoir_J_per_m2": 1.04, "values_are": "means over the cells", "cells_without_a_result": 0, "barrier_standard_error_eV": 0.16, "barrier_standard_error_is": "from the 0.27 eV by which such a contact's cells usually scatter", "chemical_potentials_against_the_elements_eV": {"Si": -0.36, "C": -0.36, "Y": -0.53}, "cells": [{"contact_face": "(0001)", "contact_strains_percent": [-1.7, -2.8], "area_angstrom2": 75.8, "formula": "C93Si80Y42", "electron_barrier_eV": 0.6, "hole_barrier_eV": 1.62, "interface_energy_J_per_m2": 0.76, "rough_electron_barriers_at_the_semiconductors_upper_and_lower_faces_from_the_field_in_its_middle_eV": [0.5, 0.71], "k_mesh": [4, 2, 1], "largest_force_eV_per_angstrom": 0.276, "relaxation_settled": true, "thickest_mixed_layer_angstrom": 0.0, "contact_atoms": 63, "contact_atoms_over_3.6_angstrom_from_the_semiconductors": 49, "structure_from_the_learned_potential": {"lattice_angstrom": [[-6.157, 0.0, 0.0], [-3.079, -12.314, 0.0], [-1.059, -5.861, 39.86]], "species": ["Y", "Y", "Y", "Y", "Y", "Y", "Y", "C", "C", "C", "C", "C", "C", "C", "Y", "Y", "Y", "Y", "Y", "Y", "Y", "Si", "Si", "Si", "Si", "Si", "Si", "Si", "Si", "C", "C", "C", "C", "C", "C", "C", "C", "Si", "Si", "Si", "Si", "Si", "Si", "Si", "Si", "C", "C", "C", "C", "C", "C", "C", "C", "Si", "Si", "Si", "Si", "Si", "Si", "Si", "Si", "C", "C", "C", "C", "C", "C", "C", "C", "Si", "Si", "Si", "Si", "Si", "Si", "Si", "Si", "C", "C", "C", "C", "C", "C", "C", "C", "Si", "Si", "Si", "Si", "Si", "Si", "Si", "Si", "C", "C", "C", "C", "C", "C", "C", "C", "Si", "Si", "Si", "Si", "Si", "Si", "Si", "Si", "C", "C", "C", "C", "C", "C", "C", "C", "Si", "Si", "Si", "Si", "Si", "Si", "Si", "Si", "C", "C", "C", "C", "C", "C", "C", "C", "Si", "Si", "Si", "Si", "Si", "Si", "Si", "Si", "C", "C", "C", "C", "C", "C", "C", "C", "Si", "Si", "Si", "Si", "Si", "Si", "Si", "Si", "C", "C", "C", "C", "C", "C", "C", "C", "Si", "Si", "Si", "Si", "Si", "Si", "Si", "Si", "Y", "Y", "Y", "Y", "Y", "Y", "Y", "C", "C", "C", "C", "C", "C", "C", "Y", "Y", "Y", "Y", "Y", "Y", "Y", "Y", "Y", "Y", "Y", "Y", "Y", "Y", "C", "C", "C", "C", "C", "C", "C", "Y", "Y", "Y", "Y", "Y", "Y", "Y"], "cartesian_positions_angstrom": [[-1.995, -0.271, -15.583], [-2.009, -3.797, -15.581], [-5.066, -9.066, -15.581], [-5.083, -5.548, -15.577], [-5.091, -2.025, -15.574], [-2.017, -7.312, -15.567], [-8.173, -10.827, -15.565], [-0.974, -1.997, -14.277], [-4.06, -3.822, -14.271], [-4.034, -10.817, -14.264], [-4.042, -7.321, -14.261], [-7.15, -5.52, -14.255], [-7.141, -9.057, -14.25], [-4.066, -0.287, -14.246], [-6.109, -10.834, -12.93], [-6.109, -7.27, -12.914], [-3.029, -2.092, -12.891], [-6.116, -3.722, -12.847], [-3.04, -5.61, -12.791], [-6.122, -0.24, -12.757], [-3.044, -9.091, -12.744], [-7.467, -7.672, -10.372], [-7.475, -10.777, -10.374], [-1.313, -4.586, -10.359], [-4.392, -1.566, -10.359], [-4.835, -4.616, -10.353], [-4.84, -7.689, -10.352], [-1.749, -1.549, -10.346], [-4.834, -10.775, -10.35], [-7.698, -9.225, -9.283], [-4.617, -0.006, -9.276], [-7.691, -6.138, -9.264], [-4.624, -9.23, -9.262], [-1.543, 0.0, -9.258], [-4.626, -6.151, -9.252], [-4.616, -3.083, -9.236], [-1.534, -3.071, -9.23], [-3.077, -9.229, -8.201], [-6.155, 0.004, -8.194], [-3.077, -6.152, -8.193], [-3.076, -3.1, -8.16], [-6.164, -9.229, -8.164], [-6.152, -3.054, -8.158], [-3.082, -0.006, -8.16], [-6.16, -6.142, -8.152], [-3.077, -10.768, -7.102], [-3.078, -7.694, -7.1], [-6.162, -10.773, -7.081], [-3.08, -1.545, -7.077], [-6.161, -7.692, -7.076], [-3.078, -4.63, -7.074], [-6.155, -1.519, -7.077], [-6.157, -4.604, -7.071], [-4.615, -10.772, -5.999], [-4.614, -7.695, -5.996], [-7.702, -10.773, -5.994], [-7.702, -7.695, -5.993], [-1.539, -1.535, -5.99], [-1.54, -4.617, -5.986], [-4.616, -4.618, -5.986], [-4.618, -1.536, -5.987], [-7.699, -9.234, -4.902], [-1.54, -6.158, -4.899], [-1.54, -3.075, -4.899], [-4.616, -9.235, -4.904], [-4.618, -6.159, -4.9], [-4.618, -3.077, -4.898], [-4.619, 0.004, -4.9], [-1.539, 0.005, -4.902], [-6.157, -12.314, -3.81], [-6.157, -9.236, -3.81], [-6.157, -6.157, -3.81], [-3.079, -12.314, -3.81], [-3.079, -9.236, -3.81], [-3.079, -6.157, -3.81], [-3.079, -3.079, -3.81], [-6.157, -3.079, -3.81], [-6.157, -10.775, -2.721], [-6.157, -7.696, -2.721], [-6.157, -4.618, -2.721], [-3.079, -10.775, -2.721], [-3.079, -7.696, -2.721], [-3.079, -4.618, -2.721], [-3.079, -1.539, -2.721], [-6.157, -1.539, -2.721], [-1.539, -1.539, -1.633], [-4.618, -10.775, -1.633], [-4.618, -7.696, -1.633], [-4.618, -1.539, -1.633], [-7.696, -10.775, -1.633], [-7.696, -7.696, -1.633], [-1.539, -4.618, -1.633], [-4.618, -4.618, -1.633], [-1.539, 0.0, -0.544], [-4.618, -9.236, -0.544], [-4.618, -6.157, -0.544], [-4.618, 0.0, -0.544], [-7.696, -9.236, -0.544], [-1.539, -6.157, -0.544], [-1.539, -3.079, -0.544], [-4.618, -3.079, -0.544], [-6.157, -3.079, 0.544], [-3.079, -12.314, 0.544], [-3.079, -9.236, 0.544], [-3.079, -3.079, 0.544], [-6.157, -12.314, 0.544], [-6.157, -9.236, 0.544], [-6.157, -6.157, 0.544], [-3.079, -6.157, 0.544], [-6.157, -1.539, 1.633], [-3.079, -10.775, 1.633], [-3.079, -7.696, 1.633], [-3.079, -1.539, 1.633], [-6.157, -10.775, 1.633], [-6.157, -7.696, 1.633], [-6.157, -4.618, 1.633], [-3.079, -4.618, 1.633], [-4.618, -4.618, 2.721], [-4.618, -1.539, 2.721], [-7.696, -10.775, 2.721], [-1.539, -4.618, 2.721], [-1.539, -1.539, 2.721], [-4.618, -10.775, 2.721], [-4.618, -7.696, 2.721], [-7.696, -7.696, 2.721], [-4.618, -3.079, 3.81], [-7.696, -12.314, 3.81], [-7.696, -9.236, 3.81], [-1.539, -3.079, 3.81], [-4.618, -12.314, 3.81], [-4.618, -9.236, 3.81], [-4.618, -6.157, 3.81], [-1.539, -6.157, 3.81], [-3.081, -6.164, 4.897], [-3.088, -3.074, 4.9], [-6.166, -12.321, 4.899], [-6.154, -6.163, 4.898], [-6.147, -3.074, 4.902], [-3.068, -12.322, 4.901], [-3.075, -9.233, 4.898], [-6.16, -9.232, 4.898], [-6.172, -10.777, 5.975], [-3.063, -10.778, 5.978], [-3.093, -4.62, 5.974], [-6.142, -4.62, 5.977], [-3.077, -7.699, 6.003], [-6.157, -7.698, 6.003], [-3.097, -1.541, 6.009], [-6.137, -1.541, 6.015], [-4.619, -10.777, 7.017], [-1.54, -4.623, 7.017], [-1.542, -1.542, 7.064], [-7.696, -10.779, 7.089], [-4.616, -4.622, 7.088], [-7.695, -7.704, 7.1], [-4.616, -7.694, 7.099], [-4.612, -1.543, 7.16], [-1.544, -3.088, 8.102], [-4.623, -12.311, 8.103], [-4.619, -9.254, 8.112], [-1.541, -6.145, 8.115], [-7.696, -9.237, 8.212], [-4.618, -6.162, 8.211], [-4.612, -3.106, 8.244], [-7.691, -12.294, 8.244], [-6.238, -3.328, 9.235], [-3.161, -12.075, 9.238], [-3.124, -9.496, 9.239], [-6.202, -5.905, 9.24], [-6.11, -9.47, 9.247], [-3.032, -5.933, 9.25], [-2.991, -3.345, 9.259], [-6.071, -12.059, 9.262], [-1.556, -1.548, 11.547], [-4.652, -6.942, 11.59], [-7.733, -8.468, 11.589], [-4.646, -10.404, 11.644], [-1.568, -5.008, 11.645], [-4.661, -3.336, 11.67], [-7.74, -12.078, 11.671], [-3.668, -1.548, 13.025], [-3.657, -5.08, 13.044], [-6.735, -10.329, 13.045], [-3.643, -8.586, 13.062], [-6.722, -6.821, 13.062], [-3.644, -12.116, 13.087], [-6.721, -3.292, 13.087], [-5.695, -12.114, 14.351], [-2.615, -3.296, 14.351], [-5.693, -8.591, 14.353], [-2.614, -6.82, 14.353], [-5.683, -5.084, 14.364], [-2.604, -10.327, 14.363], [-5.697, -1.548, 14.376], [-3.658, -8.57, 17.977], [-6.736, -6.812, 17.978], [-3.659, -5.052, 17.974], [-3.658, -12.09, 17.98], [-6.737, -10.331, 17.972], [-0.58, -3.294, 17.981], [-3.659, -1.535, 17.974], [-2.63, -10.33, 19.343], [-5.709, -8.571, 19.344], [-2.631, -6.811, 19.343], [-5.709, -1.535, 19.349], [-5.71, -12.089, 19.343], [-5.709, -5.053, 19.348], [-2.632, -3.294, 19.344], [-4.68, -6.813, 20.722], [-1.601, -5.054, 20.72], [-4.68, -3.295, 20.724], [-4.68, -10.331, 20.719], [-7.758, -8.573, 20.718], [-1.602, -1.535, 20.721], [-7.758, -12.09, 20.723]]}, "structure_relaxed_in_r2scan": {"lattice_angstrom": [[-6.157, 0.0, 0.0], [-3.079, -12.314, 0.0], [-0.504, -6.565, 39.737]], "species": ["Y", "Y", "Y", "Y", "Y", "Y", "Y", "C", "C", "C", "C", "C", "C", "C", "Y", "Y", "Y", "Y", "Y", "Y", "Y", "Si", "Si", "Si", "Si", "Si", "Si", "Si", "Si", "C", "C", "C", "C", "C", "C", "C", "C", "Si", "Si", "Si", "Si", "Si", "Si", "Si", "Si", "C", "C", "C", "C", "C", "C", "C", "C", "Si", "Si", "Si", "Si", "Si", "Si", "Si", "Si", "C", "C", "C", "C", "C", "C", "C", "C", "Si", "Si", "Si", "Si", "Si", "Si", "Si", "Si", "C", "C", "C", "C", "C", "C", "C", "C", "Si", "Si", "Si", "Si", "Si", "Si", "Si", "Si", "C", "C", "C", "C", "C", "C", "C", "C", "Si", "Si", "Si", "Si", "Si", "Si", "Si", "Si", "C", "C", "C", "C", "C", "C", "C", "C", "Si", "Si", "Si", "Si", "Si", "Si", "Si", "Si", "C", "C", "C", "C", "C", "C", "C", "C", "Si", "Si", "Si", "Si", "Si", "Si", "Si", "Si", "C", "C", "C", "C", "C", "C", "C", "C", "Si", "Si", "Si", "Si", "Si", "Si", "Si", "Si", "C", "C", "C", "C", "C", "C", "C", "C", "Si", "Si", "Si", "Si", "Si", "Si", "Si", "Si", "Y", "Y", "Y", "Y", "Y", "Y", "Y", "C", "C", "C", "C", "C", "C", "C", "Y", "Y", "Y", "Y", "Y", "Y", "Y", "Y", "Y", "Y", "Y", "Y", "Y", "Y", "C", "C", "C", "C", "C", "C", "C", "Y", "Y", "Y", "Y", "Y", "Y", "Y"], "cartesian_positions_angstrom": [[-1.971, -0.31, -15.544], [-1.991, -3.824, -15.531], [-5.048, -9.101, -15.554], [-5.063, -5.572, -15.539], [-5.08, -2.058, -15.521], [-2.001, -7.339, -15.524], [-8.161, -10.857, -15.515], [-0.938, -2.041, -14.242], [-4.02, -3.864, -14.232], [-4.018, -10.86, -14.252], [-4.021, -7.373, -14.257], [-7.087, -5.547, -14.219], [-7.08, -9.087, -14.212], [-4.006, -0.326, -14.213], [-6.107, -10.864, -12.91], [-6.105, -7.3, -12.881], [-3.031, -2.117, -12.86], [-6.113, -3.748, -12.769], [-3.042, -5.646, -12.769], [-6.127, -0.253, -12.684], [-3.049, -9.116, -12.682], [-7.622, -7.662, -10.388], [-7.576, -10.774, -10.393], [-1.681, -4.581, -10.378], [-4.462, -1.556, -10.384], [-4.45, -4.617, -10.373], [-4.682, -7.681, -10.362], [-1.69, -1.527, -10.364], [-4.732, -10.768, -10.365], [-7.697, -9.224, -9.288], [-4.617, -0.001, -9.281], [-7.692, -6.135, -9.262], [-4.62, -9.228, -9.262], [-1.543, 0.008, -9.258], [-4.613, -6.149, -9.246], [-4.614, -3.076, -9.258], [-1.539, -3.059, -9.251], [-3.073, -9.233, -8.194], [-6.153, 0.012, -8.19], [-3.071, -6.17, -8.17], [-3.077, -3.085, -8.162], [-6.164, -9.222, -8.176], [-6.154, -3.061, -8.182], [-3.084, 0.0, -8.168], [-6.156, -6.132, -8.173], [-3.078, -10.764, -7.091], [-3.076, -7.709, -7.082], [-6.16, -10.766, -7.088], [-3.079, -1.539, -7.08], [-6.158, -7.683, -7.087], [-3.077, -4.624, -7.082], [-6.155, -1.526, -7.092], [-6.155, -4.598, -7.082], [-4.616, -10.776, -5.993], [-4.616, -7.69, -5.991], [-7.699, -10.776, -5.992], [-7.696, -7.693, -5.99], [-1.535, -1.537, -5.995], [-1.539, -4.615, -5.993], [-4.616, -4.613, -5.993], [-4.621, -1.534, -5.994], [-7.697, -9.235, -4.902], [-1.538, -6.152, -4.899], [-1.539, -3.077, -4.901], [-4.617, -9.234, -4.903], [-4.618, -6.15, -4.899], [-4.618, -3.073, -4.901], [-4.619, -0.001, -4.898], [-1.539, -0.002, -4.9], [-6.157, -12.314, -3.81], [-6.157, -9.236, -3.81], [-6.157, -6.157, -3.81], [-3.079, -12.314, -3.81], [-3.079, -9.236, -3.81], [-3.079, -6.157, -3.81], [-3.079, -3.079, -3.81], [-6.157, -3.079, -3.81], [-6.157, -10.775, -2.721], [-6.157, -7.696, -2.721], [-6.157, -4.618, -2.721], [-3.079, -10.775, -2.721], [-3.079, -7.696, -2.721], [-3.079, -4.618, -2.721], [-3.079, -1.539, -2.721], [-6.157, -1.539, -2.721], [-1.539, -1.539, -1.633], [-4.618, -10.775, -1.633], [-4.618, -7.696, -1.633], [-4.618, -1.539, -1.633], [-7.696, -10.775, -1.633], [-7.696, -7.696, -1.633], [-1.539, -4.618, -1.633], [-4.618, -4.618, -1.633], [-1.539, 0.0, -0.544], [-4.618, -9.236, -0.544], [-4.618, -6.157, -0.544], [-4.618, 0.0, -0.544], [-7.696, -9.236, -0.544], [-1.539, -6.157, -0.544], [-1.539, -3.079, -0.544], [-4.618, -3.079, -0.544], [-6.157, -3.079, 0.544], [-3.079, -12.314, 0.544], [-3.079, -9.236, 0.544], [-3.079, -3.079, 0.544], [-6.157, -12.314, 0.544], [-6.157, -9.236, 0.544], [-6.157, -6.157, 0.544], [-3.079, -6.157, 0.544], [-6.157, -1.539, 1.633], [-3.079, -10.775, 1.633], [-3.079, -7.696, 1.633], [-3.079, -1.539, 1.633], [-6.157, -10.775, 1.633], [-6.157, -7.696, 1.633], [-6.157, -4.618, 1.633], [-3.079, -4.618, 1.633], [-4.618, -4.618, 2.721], [-4.618, -1.539, 2.721], [-7.696, -10.775, 2.721], [-1.539, -4.618, 2.721], [-1.539, -1.539, 2.721], [-4.618, -10.775, 2.721], [-4.618, -7.696, 2.721], [-7.696, -7.696, 2.721], [-4.618, -3.079, 3.81], [-7.696, -12.314, 3.81], [-7.696, -9.236, 3.81], [-1.539, -3.079, 3.81], [-4.618, -12.314, 3.81], [-4.618, -9.236, 3.81], [-4.618, -6.157, 3.81], [-1.539, -6.157, 3.81], [-3.082, -6.166, 4.9], [-3.086, -3.076, 4.901], [-6.165, -12.315, 4.9], [-6.153, -6.167, 4.9], [-6.149, -3.076, 4.902], [-3.071, -12.318, 4.902], [-3.074, -9.232, 4.9], [-6.161, -9.232, 4.9], [-6.17, -10.774, 5.98], [-3.064, -10.775, 5.978], [-3.092, -4.62, 5.976], [-6.143, -4.622, 5.975], [-3.077, -7.7, 6.01], [-6.156, -7.701, 6.011], [-3.103, -1.538, 6.011], [-6.132, -1.539, 6.019], [-4.617, -10.777, 7.023], [-1.538, -4.624, 7.021], [-1.544, -1.543, 7.071], [-7.696, -10.77, 7.092], [-4.617, -4.631, 7.089], [-7.695, -7.694, 7.105], [-4.616, -7.702, 7.104], [-4.612, -1.544, 7.174], [-1.541, -3.099, 8.11], [-4.621, -12.303, 8.11], [-4.618, -9.272, 8.132], [-1.538, -6.125, 8.135], [-7.695, -9.231, 8.193], [-4.617, -6.167, 8.194], [-4.612, -3.124, 8.24], [-7.691, -12.279, 8.241], [-6.23, -3.263, 9.266], [-3.153, -12.136, 9.265], [-3.108, -9.407, 9.255], [-6.184, -5.99, 9.257], [-6.126, -9.405, 9.259], [-3.049, -5.996, 9.258], [-3.0, -3.3, 9.282], [-6.079, -12.102, 9.282], [-1.538, -1.548, 11.552], [-4.648, -6.928, 11.599], [-7.727, -8.484, 11.599], [-4.652, -10.398, 11.618], [-1.573, -5.013, 11.619], [-4.659, -3.308, 11.696], [-7.738, -12.107, 11.696], [-3.719, -1.547, 13.069], [-3.706, -5.08, 13.032], [-6.785, -10.33, 13.029], [-3.701, -8.604, 13.092], [-6.781, -6.802, 13.093], [-3.685, -12.117, 13.1], [-6.764, -3.287, 13.099], [-5.705, -12.102, 14.358], [-2.626, -3.307, 14.358], [-5.719, -8.588, 14.35], [-2.64, -6.823, 14.354], [-5.713, -5.083, 14.364], [-2.636, -10.326, 14.364], [-5.718, -1.547, 14.402], [-3.666, -8.546, 17.908], [-6.744, -6.789, 17.908], [-3.664, -5.03, 17.915], [-3.665, -12.066, 17.909], [-6.743, -10.306, 17.913], [-0.586, -3.27, 17.911], [-3.661, -1.511, 17.917], [-2.641, -10.294, 19.28], [-5.719, -8.534, 19.278], [-2.64, -6.777, 19.281], [-5.72, -1.499, 19.279], [-5.719, -12.053, 19.28], [-5.72, -5.018, 19.28], [-2.641, -3.259, 19.283], [-4.691, -6.783, 20.643], [-1.608, -5.024, 20.64], [-4.692, -3.262, 20.645], [-4.688, -10.299, 20.64], [-7.768, -8.539, 20.64], [-1.607, -1.503, 20.641], [-7.769, -12.057, 20.642]]}}, {"contact_face": "(0001)", "contact_strains_percent": [2.1, -1.7], "area_angstrom2": 56.9, "formula": "C69Si60Y30", "electron_barrier_eV": 0.63, "hole_barrier_eV": 1.59, "interface_energy_J_per_m2": 0.69, "rough_electron_barriers_at_the_semiconductors_upper_and_lower_faces_from_the_field_in_its_middle_eV": [0.58, 0.68], "k_mesh": [6, 4, 1], "largest_force_eV_per_angstrom": 0.086, "relaxation_settled": true, "thickest_mixed_layer_angstrom": 0.0, "contact_atoms": 45, "contact_atoms_over_3.6_angstrom_from_the_semiconductors": 35, "structure_from_the_learned_potential": {"lattice_angstrom": [[-6.157, 0.0, 0.0], [-3.079, -9.236, 0.0], [-0.651, -4.575, 39.886]], "species": ["Y", "Y", "Y", "Y", "Y", "C", "C", "C", "C", "C", "Y", "Y", "Y", "Y", "Y", "Si", "Si", "Si", "Si", "Si", "Si", "C", "C", "C", "C", "C", "C", "Si", "Si", "Si", "Si", "Si", "Si", "C", "C", "C", "C", "C", "C", "Si", "Si", "Si", "Si", "Si", "Si", "C", "C", "C", "C", "C", "C", "Si", "Si", "Si", "Si", "Si", "Si", "C", "C", "C", "C", "C", "C", "Si", "Si", "Si", "Si", "Si", "Si", "C", "C", "C", "C", "C", "C", "Si", "Si", "Si", "Si", "Si", "Si", "C", "C", "C", "C", "C", "C", "Si", "Si", "Si", "Si", "Si", "Si", "C", "C", "C", "C", "C", "C", "Si", "Si", "Si", "Si", "Si", "Si", "C", "C", "C", "C", "C", "C", "Si", "Si", "Si", "Si", "Si", "Si", "C", "C", "C", "C", "C", "C", "Si", "Si", "Si", "Si", "Si", "Si", "Y", "Y", "Y", "Y", "Y", "C", "C", "C", "C", "C", "Y", "Y", "Y", "Y", "Y", "Y", "Y", "Y", "Y", "Y", "C", "C", "C", "C", "C", "Y", "Y", "Y", "Y", "Y"], "cartesian_positions_angstrom": [[-8.133, -8.293, -15.538], [-1.975, -0.942, -15.538], [-5.041, -6.473, -15.534], [-5.041, -2.763, -15.534], [-1.984, -4.618, -15.53], [-4.042, -0.94, -14.275], [-4.043, -8.292, -14.273], [-4.02, -4.615, -14.262], [-7.128, -6.473, -14.23], [-0.971, -2.759, -14.23], [-6.093, -4.617, -12.929], [-6.088, -0.852, -12.867], [-6.089, -8.383, -12.866], [-3.021, -6.425, -12.741], [-3.02, -2.81, -12.742], [-7.476, -4.613, -10.379], [-1.319, -1.498, -10.368], [-7.478, -7.728, -10.367], [-4.823, -7.701, -10.35], [-4.823, -1.525, -10.35], [-4.834, -4.614, -10.346], [-1.54, -3.062, -9.284], [-7.697, -6.162, -9.284], [-4.624, -3.07, -9.26], [-4.624, -6.156, -9.259], [-4.613, -9.224, -9.232], [-4.612, -0.001, -9.232], [-3.076, -6.154, -8.197], [-3.076, -3.073, -8.197], [-6.164, -3.066, -8.163], [-3.074, -9.211, -8.159], [-6.164, -6.161, -8.163], [-3.074, -0.016, -8.158], [-3.077, -4.614, -7.103], [-6.163, -4.614, -7.083], [-3.076, -1.551, -7.078], [-3.077, -7.677, -7.078], [-6.158, -1.528, -7.077], [-6.159, -7.7, -7.077], [-4.616, -4.616, -5.999], [-1.544, -4.616, -5.994], [-4.617, -1.541, -5.99], [-4.617, -7.691, -5.99], [-1.539, -1.54, -5.988], [-7.697, -7.692, -5.987], [-1.54, -3.078, -4.899], [-1.54, 0.003, -4.9], [-4.618, -3.08, -4.901], [-4.618, 0.001, -4.9], [-7.697, -6.153, -4.899], [-4.618, -6.152, -4.902], [-6.157, -6.157, -3.81], [-6.157, -3.079, -3.81], [-3.079, -6.157, -3.81], [-3.079, -3.079, -3.81], [-3.079, 0.0, -3.81], [0.0, 0.0, -3.81], [-6.157, -4.618, -2.721], [-6.157, -1.539, -2.721], [-3.079, -4.618, -2.721], [-3.079, -1.539, -2.721], [-6.157, -7.696, -2.721], [-3.079, -7.696, -2.721], [-4.618, -7.696, -1.633], [-4.618, -4.618, -1.633], [-7.696, -7.696, -1.633], [-1.539, -4.618, -1.633], [-1.539, -1.539, -1.633], [-4.618, -1.539, -1.633], [-4.618, -6.157, -0.544], [-4.618, -3.079, -0.544], [-7.696, -6.157, -0.544], [-1.539, -3.079, -0.544], [-1.539, 0.0, -0.544], [-4.618, 0.0, -0.544], [-3.079, -9.236, 0.544], [-3.079, -6.157, 0.544], [-6.157, -9.236, 0.544], [-6.157, -6.157, 0.544], [-6.157, -3.079, 0.544], [-3.079, -3.079, 0.544], [-3.079, -7.696, 1.633], [-3.079, -4.618, 1.633], [-6.157, -7.696, 1.633], [-6.157, -4.618, 1.633], [-6.157, -1.539, 1.633], [-3.079, -1.539, 1.633], [-4.618, -1.539, 2.721], [-7.696, -7.696, 2.721], [-1.539, -1.539, 2.721], [-4.618, -7.696, 2.721], [-4.618, -4.618, 2.721], [-1.539, -4.618, 2.721], [-7.696, -9.236, 3.81], [-7.696, -6.157, 3.81], [-4.618, -9.236, 3.81], [-4.618, -6.157, 3.81], [-4.618, -3.079, 3.81], [-1.539, -3.079, 3.81], [-3.074, -3.076, 4.899], [-6.149, -9.241, 4.901], [-6.161, -3.082, 4.898], [-3.086, -9.236, 4.898], [-3.081, -6.161, 4.897], [-6.153, -6.156, 4.898], [-3.077, -4.618, 5.979], [-6.14, -7.699, 5.981], [-6.175, -1.542, 5.983], [-3.092, -7.699, 5.996], [-6.157, -4.618, 6.001], [-3.064, -1.542, 6.008], [-7.683, -7.695, 7.037], [-4.638, -1.546, 7.046], [-4.6, -4.631, 7.075], [-1.554, -4.611, 7.079], [-4.628, -7.705, 7.112], [-1.522, -1.54, 7.127], [-7.708, -9.234, 8.094], [-7.7, -6.163, 8.118], [-4.62, -3.082, 8.124], [-4.61, -6.156, 8.2], [-1.54, -3.094, 8.224], [-4.615, -9.234, 8.249], [-3.173, -0.213, 9.234], [-6.205, -5.974, 9.238], [-3.129, -2.836, 9.25], [-3.033, -6.376, 9.255], [-6.094, -3.323, 9.262], [-9.145, -9.013, 9.275], [-4.686, -1.784, 11.607], [-7.732, -7.425, 11.608], [-4.673, -5.434, 11.634], [-1.611, -3.764, 11.636], [-4.687, -9.212, 11.682], [-3.68, -7.371, 13.034], [-0.608, -1.827, 13.036], [-6.743, -5.515, 13.06], [-3.666, -3.676, 13.08], [-6.74, -9.219, 13.094], [-2.649, -5.541, 14.332], [-5.733, -3.658, 14.332], [-8.81, -9.219, 14.335], [-5.723, -7.353, 14.338], [-2.65, -1.844, 14.342], [-6.741, -9.203, 17.99], [-3.66, -7.356, 17.988], [-6.74, -5.509, 17.991], [-3.662, -3.661, 17.99], [-6.739, -1.814, 17.989], [-2.643, -1.812, 19.344], [-8.799, -9.2, 19.345], [-5.722, -7.353, 19.343], [-2.643, -5.506, 19.342], [-5.721, -3.658, 19.343], [-7.776, -7.355, 20.697], [-4.696, -5.508, 20.693], [-7.775, -3.661, 20.693], [-4.697, -1.814, 20.697], [-4.695, -9.202, 20.692]]}, "structure_relaxed_in_r2scan": {"lattice_angstrom": [[-6.157, 0.0, 0.0], [-3.079, -9.236, 0.0], [-0.535, -4.593, 39.511]], "species": ["Y", "Y", "Y", "Y", "Y", "C", "C", "C", "C", "C", "Y", "Y", "Y", "Y", "Y", "Si", "Si", "Si", "Si", "Si", "Si", "C", "C", "C", "C", "C", "C", "Si", "Si", "Si", "Si", "Si", "Si", "C", "C", "C", "C", "C", "C", "Si", "Si", "Si", "Si", "Si", "Si", "C", "C", "C", "C", "C", "C", "Si", "Si", "Si", "Si", "Si", "Si", "C", "C", "C", "C", "C", "C", "Si", "Si", "Si", "Si", "Si", "Si", "C", "C", "C", "C", "C", "C", "Si", "Si", "Si", "Si", "Si", "Si", "C", "C", "C", "C", "C", "C", "Si", "Si", "Si", "Si", "Si", "Si", "C", "C", "C", "C", "C", "C", "Si", "Si", "Si", "Si", "Si", "Si", "C", "C", "C", "C", "C", "C", "Si", "Si", "Si", "Si", "Si", "Si", "C", "C", "C", "C", "C", "C", "Si", "Si", "Si", "Si", "Si", "Si", "Y", "Y", "Y", "Y", "Y", "C", "C", "C", "C", "C", "Y", "Y", "Y", "Y", "Y", "Y", "Y", "Y", "Y", "Y", "C", "C", "C", "C", "C", "Y", "Y", "Y", "Y", "Y"], "cartesian_positions_angstrom": [[-8.139, -8.292, -15.476], [-1.982, -0.944, -15.478], [-5.035, -6.477, -15.483], [-5.035, -2.76, -15.483], [-1.989, -4.618, -15.457], [-4.041, -0.948, -14.237], [-4.041, -8.289, -14.236], [-4.03, -4.619, -14.237], [-7.107, -6.484, -14.158], [-0.949, -2.751, -14.158], [-6.101, -4.618, -12.908], [-6.101, -0.848, -12.826], [-6.101, -8.388, -12.827], [-3.03, -6.415, -12.65], [-3.029, -2.82, -12.651], [-7.54, -4.616, -10.389], [-1.389, -1.502, -10.375], [-7.543, -7.732, -10.374], [-4.759, -7.699, -10.357], [-4.755, -1.536, -10.357], [-4.767, -4.617, -10.362], [-1.541, -3.07, -9.287], [-7.698, -6.163, -9.288], [-4.618, -3.08, -9.263], [-4.618, -6.155, -9.263], [-4.612, -9.228, -9.241], [-4.612, -0.007, -9.241], [-3.075, -6.155, -8.193], [-3.075, -3.08, -8.192], [-6.161, -3.073, -8.172], [-3.074, -9.217, -8.165], [-6.162, -6.162, -8.172], [-3.074, -0.018, -8.164], [-3.075, -4.618, -7.094], [-6.162, -4.617, -7.085], [-3.075, -1.552, -7.078], [-3.076, -7.682, -7.078], [-6.158, -1.534, -7.082], [-6.158, -7.701, -7.081], [-4.615, -4.617, -5.998], [-1.543, -4.618, -5.993], [-4.616, -1.542, -5.992], [-4.616, -7.692, -5.991], [-1.539, -1.541, -5.989], [-7.696, -7.694, -5.989], [-1.539, -3.08, -4.898], [-1.539, 0.001, -4.9], [-4.618, -3.081, -4.9], [-4.618, -0.001, -4.9], [-7.696, -6.155, -4.898], [-4.618, -6.154, -4.9], [-6.157, -6.157, -3.81], [-6.157, -3.079, -3.81], [-3.079, -6.157, -3.81], [-3.079, -3.079, -3.81], [-3.079, 0.0, -3.81], [0.0, 0.0, -3.81], [-6.157, -4.618, -2.721], [-6.157, -1.539, -2.721], [-3.079, -4.618, -2.721], [-3.079, -1.539, -2.721], [-6.157, -7.696, -2.721], [-3.079, -7.696, -2.721], [-4.618, -7.696, -1.633], [-4.618, -4.618, -1.633], [-7.696, -7.696, -1.633], [-1.539, -4.618, -1.633], [-1.539, -1.539, -1.633], [-4.618, -1.539, -1.633], [-4.618, -6.157, -0.544], [-4.618, -3.079, -0.544], [-7.696, -6.157, -0.544], [-1.539, -3.079, -0.544], [-1.539, 0.0, -0.544], [-4.618, 0.0, -0.544], [-3.079, -9.236, 0.544], [-3.079, -6.157, 0.544], [-6.157, -9.236, 0.544], [-6.157, -6.157, 0.544], [-6.157, -3.079, 0.544], [-3.079, -3.079, 0.544], [-3.079, -7.696, 1.633], [-3.079, -4.618, 1.633], [-6.157, -7.696, 1.633], [-6.157, -4.618, 1.633], [-6.157, -1.539, 1.633], [-3.079, -1.539, 1.633], [-4.618, -1.539, 2.721], [-7.696, -7.696, 2.721], [-1.539, -1.539, 2.721], [-4.618, -7.696, 2.721], [-4.618, -4.618, 2.721], [-1.539, -4.618, 2.721], [-7.696, -9.236, 3.81], [-7.696, -6.157, 3.81], [-4.618, -9.236, 3.81], [-4.618, -6.157, 3.81], [-4.618, -3.079, 3.81], [-1.539, -3.079, 3.81], [-3.075, -3.076, 4.903], [-6.15, -9.24, 4.904], [-6.161, -3.081, 4.902], [-3.086, -9.235, 4.901], [-3.081, -6.16, 4.901], [-6.154, -6.156, 4.902], [-3.077, -4.618, 5.984], [-6.143, -7.699, 5.987], [-6.172, -1.54, 5.987], [-3.09, -7.699, 6.005], [-6.157, -4.618, 6.005], [-3.066, -1.541, 6.014], [-7.681, -7.697, 7.054], [-4.638, -1.542, 7.058], [-4.602, -4.623, 7.083], [-1.553, -4.616, 7.088], [-4.63, -7.701, 7.12], [-1.521, -1.54, 7.131], [-7.704, -9.236, 8.122], [-7.698, -6.17, 8.136], [-4.622, -3.072, 8.136], [-4.613, -6.144, 8.203], [-1.538, -3.099, 8.222], [-4.615, -9.234, 8.248], [-3.157, -0.184, 9.266], [-6.2, -6.003, 9.26], [-3.125, -2.896, 9.264], [-3.043, -6.335, 9.269], [-6.104, -3.272, 9.282], [-9.161, -9.036, 9.292], [-4.692, -1.776, 11.595], [-7.741, -7.41, 11.59], [-4.673, -5.425, 11.645], [-1.631, -3.725, 11.656], [-4.701, -9.196, 11.707], [-3.736, -7.353, 13.04], [-0.66, -1.819, 13.051], [-6.791, -5.503, 13.076], [-3.716, -3.653, 13.087], [-6.782, -9.205, 13.104], [-2.677, -5.525, 14.333], [-5.766, -3.644, 14.336], [-8.838, -9.197, 14.331], [-5.765, -7.336, 14.342], [-2.684, -1.823, 14.353], [-6.722, -9.204, 17.82], [-3.644, -7.359, 17.822], [-6.723, -5.51, 17.821], [-3.644, -3.667, 17.821], [-6.723, -1.816, 17.821], [-2.62, -1.813, 19.17], [-8.778, -9.202, 19.169], [-5.699, -7.356, 19.17], [-2.621, -5.507, 19.171], [-5.699, -3.662, 19.169], [-7.757, -7.353, 20.529], [-4.677, -5.507, 20.534], [-7.756, -3.657, 20.534], [-4.678, -1.813, 20.528], [-4.676, -9.201, 20.535]]}}, {"contact_face": "(0001)", "contact_strains_percent": [3.0, -5.3], "area_angstrom2": 66.3, "formula": "C81Si70Y36", "electron_barrier_eV": 0.46, "hole_barrier_eV": 1.77, "interface_energy_J_per_m2": 0.77, "rough_electron_barriers_at_the_semiconductors_upper_and_lower_faces_from_the_field_in_its_middle_eV": [0.57, 0.35], "k_mesh": [4, 4, 1], "largest_force_eV_per_angstrom": 0.198, "relaxation_settled": false, "thickest_mixed_layer_angstrom": 0.0, "contact_atoms": 54, "contact_atoms_over_3.6_angstrom_from_the_semiconductors": 42, "structure_from_the_learned_potential": {"lattice_angstrom": [[3.079, 6.157, 0.0], [-9.236, 3.079, 0.0], [1.85, 0.94, 39.83]], "species": ["Y", "Y", "Y", "Y", "Y", "Y", "C", "C", "C", "C", "C", "C", "Y", "Y", "Y", "Y", "Y", "Y", "Si", "Si", "Si", "Si", "Si", "Si", "Si", "C", "C", "C", "C", "C", "C", "C", "Si", "Si", "Si", "Si", "Si", "Si", "Si", "C", "C", "C", "C", "C", "C", "C", "Si", "Si", "Si", "Si", "Si", "Si", "Si", "C", "C", "C", "C", "C", "C", "C", "Si", "Si", "Si", "Si", "Si", "Si", "Si", "C", "C", "C", "C", "C", "C", "C", "Si", "Si", "Si", "Si", "Si", "Si", "Si", "C", "C", "C", "C", "C", "C", "C", "Si", "Si", "Si", "Si", "Si", "Si", "Si", "C", "C", "C", "C", "C", "C", "C", "Si", "Si", "Si", "Si", "Si", "Si", "Si", "C", "C", "C", "C", "C", "C", "C", "Si", "Si", "Si", "Si", "Si", "Si", "Si", "C", "C", "C", "C", "C", "C", "C", "Si", "Si", "Si", "Si", "Si", "Si", "Si", "C", "C", "C", "C", "C", "C", "C", "Si", "Si", "Si", "Si", "Si", "Si", "Si", "Y", "Y", "Y", "Y", "Y", "Y", "C", "C", "C", "C", "C", "C", "Y", "Y", "Y", "Y", "Y", "Y", "Y", "Y", "Y", "Y", "Y", "Y", "C", "C", "C", "C", "C", "C", "Y", "Y", "Y", "Y", "Y", "Y"], "cartesian_positions_angstrom": [[-6.328, 8.178, -15.454], [-5.779, 2.027, -15.438], [-4.252, 5.1, -15.437], [-0.681, 5.102, -15.434], [-7.842, 5.089, -15.429], [-2.176, 2.029, -15.412], [-4.47, 7.155, -14.184], [1.176, 4.055, -14.168], [-2.4, 4.076, -14.15], [-0.869, 7.147, -14.138], [-5.98, 4.049, -14.126], [-0.347, 0.958, -14.112], [-7.693, 3.03, -12.761], [0.94, 6.115, -12.735], [-4.007, 3.042, -12.718], [-6.143, 6.129, -12.711], [-2.643, 6.16, -12.685], [-0.404, 3.014, -12.646], [-1.548, 4.634, -10.379], [-7.504, 4.713, -10.356], [-4.777, 4.701, -10.354], [-1.815, 1.583, -10.338], [1.72, 4.558, -10.339], [-4.807, 7.609, -10.326], [-4.4, 1.497, -10.322], [-7.698, 3.089, -9.342], [1.527, 6.156, -9.302], [-4.618, 3.097, -9.303], [-1.531, 3.111, -9.268], [-1.553, 6.134, -9.242], [-7.685, 6.161, -9.19], [-4.627, 6.157, -9.176], [-0.001, 0.022, -8.213], [-6.161, 3.071, -8.209], [-3.087, 3.105, -8.182], [0.004, 6.136, -8.174], [-0.004, 3.081, -8.162], [-3.079, 6.159, -8.145], [-6.16, 6.16, -8.1], [-3.08, 1.544, -7.108], [-0.006, 1.538, -7.092], [-3.077, 7.709, -7.09], [-6.157, 7.729, -7.08], [-6.163, 4.595, -7.076], [-0.004, 4.615, -7.075], [-3.08, 4.62, -7.07], [-1.545, 1.538, -5.998], [-4.616, 1.544, -5.997], [-7.703, 4.61, -5.99], [-4.616, 7.708, -5.99], [1.538, 4.626, -5.987], [-4.622, 4.61, -5.984], [-1.541, 4.617, -5.982], [-1.539, 3.074, -4.902], [-1.539, 6.161, -4.904], [-7.695, 6.157, -4.906], [1.536, 6.161, -4.901], [-4.616, 3.075, -4.899], [-4.62, 6.16, -4.907], [-7.697, 3.08, -4.896], [0.0, 0.0, -3.81], [0.0, 3.079, -3.81], [-6.157, 3.079, -3.81], [-6.157, 6.157, -3.81], [0.0, 6.157, -3.81], [-3.079, 3.079, -3.81], [-3.079, 6.157, -3.81], [0.0, 1.539, -2.721], [0.0, 4.618, -2.721], [-6.157, 4.618, -2.721], [-6.157, 7.696, -2.721], [-3.079, 1.539, -2.721], [-3.079, 4.618, -2.721], [-3.079, 7.696, -2.721], [-4.618, 7.696, -1.633], [-7.696, 4.618, -1.633], [-4.618, 1.539, -1.633], [-4.618, 4.618, -1.633], [1.539, 4.618, -1.633], [-1.539, 1.539, -1.633], [-1.539, 4.618, -1.633], [-7.696, 3.079, -0.544], [-7.696, 6.157, -0.544], [-4.618, 3.079, -0.544], [-4.618, 6.157, -0.544], [1.539, 6.157, -0.544], [-1.539, 3.079, -0.544], [-1.539, 6.157, -0.544], [-3.079, 6.157, 0.544], [-6.157, 3.079, 0.544], [0.0, 6.157, 0.544], [-3.079, 3.079, 0.544], [-6.157, 6.157, 0.544], [0.0, 0.0, 0.544], [0.0, 3.079, 0.544], [-3.079, 7.696, 1.633], [-6.157, 4.618, 1.633], [-3.079, 1.539, 1.633], [-3.079, 4.618, 1.633], [-6.157, 7.696, 1.633], [0.0, 1.539, 1.633], [0.0, 4.618, 1.633], [-1.539, 4.618, 2.721], [-4.618, 1.539, 2.721], [1.539, 4.618, 2.721], [-1.539, 1.539, 2.721], [-4.618, 4.618, 2.721], [-4.618, 7.696, 2.721], [-7.696, 4.618, 2.721], [-1.539, 6.157, 3.81], [-4.618, 3.079, 3.81], [1.539, 6.157, 3.81], [-1.539, 3.079, 3.81], [-4.618, 6.157, 3.81], [-7.696, 3.079, 3.81], [1.539, 3.079, 3.81], [0.0, 3.08, 4.9], [-0.001, 6.153, 4.9], [-6.156, 6.153, 4.9], [0.0, -0.004, 4.899], [-3.078, 3.081, 4.903], [-3.078, 6.15, 4.903], [-6.155, 3.075, 4.902], [0.01, 1.54, 5.982], [-3.078, 1.538, 5.983], [-6.168, 7.689, 5.99], [-3.083, 7.687, 5.99], [-6.143, 4.616, 5.992], [-0.008, 4.617, 5.997], [-3.074, 4.617, 6.007], [-1.53, 1.536, 7.06], [-7.682, 4.613, 7.07], [-1.538, 7.688, 7.071], [-4.632, 7.689, 7.072], [1.526, 4.616, 7.087], [-4.612, 4.616, 7.1], [-1.536, 4.615, 7.107], [-7.695, 3.074, 8.136], [1.538, 6.162, 8.145], [-4.615, 3.072, 8.165], [1.534, 3.07, 8.171], [-1.531, 3.069, 8.175], [-1.539, 6.154, 8.188], [-4.636, 6.151, 8.192], [-6.167, 2.915, 9.251], [0.007, 0.074, 9.256], [-3.079, 2.86, 9.264], [0.022, 6.364, 9.274], [-0.003, 2.881, 9.286], [-3.085, 6.367, 9.284], [-6.181, 6.243, 9.291], [-1.273, 4.664, 11.652], [-4.786, 4.643, 11.664], [2.305, 4.673, 11.731], [-8.317, 4.631, 11.752], [-2.674, 1.573, 11.829], [-3.25, 7.746, 11.831], [-4.988, 6.699, 13.136], [-1.371, 6.7, 13.151], [0.659, 3.612, 13.161], [-2.905, 3.637, 13.174], [-0.834, 0.536, 13.182], [-6.468, 3.634, 13.203], [-3.118, 5.658, 14.457], [0.466, 5.643, 14.464], [-6.693, 5.672, 14.465], [-5.162, 8.735, 14.475], [-1.038, 2.593, 14.481], [-4.625, 2.598, 14.488], [-2.207, 4.047, 18.027], [-0.666, 7.126, 18.023], [-4.26, 7.125, 18.02], [1.383, 4.046, 18.027], [-5.799, 4.048, 18.026], [-0.154, 0.97, 18.028], [-2.389, 6.093, 19.392], [-3.926, 3.014, 19.4], [-7.52, 3.015, 19.394], [1.202, 6.094, 19.396], [-5.98, 6.092, 19.395], [-0.334, 3.014, 19.403], [-2.055, 1.974, 20.757], [-0.517, 5.054, 20.755], [-4.108, 5.054, 20.757], [-7.698, 5.052, 20.76], [-2.569, 8.13, 20.75], [-6.16, 8.13, 20.752]]}, "structure_relaxed_in_r2scan": {"lattice_angstrom": [[3.079, 6.157, 0.0], [-9.236, 3.079, 0.0], [1.5, 0.757, 39.636]], "species": ["Y", "Y", "Y", "Y", "Y", "Y", "C", "C", "C", "C", "C", "C", "Y", "Y", "Y", "Y", "Y", "Y", "Si", "Si", "Si", "Si", "Si", "Si", "Si", "C", "C", "C", "C", "C", "C", "C", "Si", "Si", "Si", "Si", "Si", "Si", "Si", "C", "C", "C", "C", "C", "C", "C", "Si", "Si", "Si", "Si", "Si", "Si", "Si", "C", "C", "C", "C", "C", "C", "C", "Si", "Si", "Si", "Si", "Si", "Si", "Si", "C", "C", "C", "C", "C", "C", "C", "Si", "Si", "Si", "Si", "Si", "Si", "Si", "C", "C", "C", "C", "C", "C", "C", "Si", "Si", "Si", "Si", "Si", "Si", "Si", "C", "C", "C", "C", "C", "C", "C", "Si", "Si", "Si", "Si", "Si", "Si", "Si", "C", "C", "C", "C", "C", "C", "C", "Si", "Si", "Si", "Si", "Si", "Si", "Si", "C", "C", "C", "C", "C", "C", "C", "Si", "Si", "Si", "Si", "Si", "Si", "Si", "C", "C", "C", "C", "C", "C", "C", "Si", "Si", "Si", "Si", "Si", "Si", "Si", "Y", "Y", "Y", "Y", "Y", "Y", "C", "C", "C", "C", "C", "C", "Y", "Y", "Y", "Y", "Y", "Y", "Y", "Y", "Y", "Y", "Y", "Y", "C", "C", "C", "C", "C", "C", "Y", "Y", "Y", "Y", "Y", "Y"], "cartesian_positions_angstrom": [[-6.302, 8.158, -15.461], [-5.757, 2.007, -15.443], [-4.23, 5.08, -15.434], [-0.658, 5.081, -15.435], [-7.816, 5.077, -15.43], [-2.158, 2.009, -15.422], [-4.451, 7.128, -14.192], [1.205, 4.033, -14.177], [-2.378, 4.037, -14.16], [-0.85, 7.113, -14.145], [-5.96, 4.022, -14.132], [-0.328, 0.934, -14.131], [-7.676, 3.022, -12.784], [0.973, 6.11, -12.753], [-3.995, 3.024, -12.732], [-6.124, 6.119, -12.707], [-2.626, 6.142, -12.691], [-0.394, 3.015, -12.664], [-1.527, 4.626, -10.375], [-7.552, 4.694, -10.37], [-4.731, 4.684, -10.364], [-1.728, 1.578, -10.356], [1.634, 4.559, -10.35], [-4.74, 7.62, -10.349], [-4.464, 1.496, -10.336], [-7.697, 3.082, -9.326], [1.519, 6.153, -9.289], [-4.606, 3.092, -9.291], [-1.527, 3.101, -9.252], [-1.55, 6.135, -9.234], [-7.682, 6.155, -9.198], [-4.628, 6.157, -9.192], [-0.003, 0.015, -8.209], [-6.157, 3.07, -8.206], [-3.081, 3.1, -8.176], [0.002, 6.14, -8.166], [-0.0, 3.077, -8.156], [-3.078, 6.156, -8.147], [-6.157, 6.158, -8.115], [-3.078, 1.543, -7.097], [-0.002, 1.533, -7.086], [-3.078, 7.706, -7.085], [-6.157, 7.72, -7.08], [-6.16, 4.598, -7.077], [0.001, 4.614, -7.07], [-3.08, 4.618, -7.067], [-1.541, 1.537, -5.994], [-4.616, 1.544, -5.995], [-7.699, 4.61, -5.989], [-4.617, 7.706, -5.99], [1.541, 4.624, -5.985], [-4.621, 4.611, -5.984], [-1.539, 4.617, -5.983], [-1.539, 3.076, -4.901], [-1.539, 6.161, -4.902], [-7.694, 6.156, -4.904], [1.537, 6.16, -4.898], [-4.616, 3.076, -4.898], [-4.62, 6.159, -4.905], [-7.697, 3.079, -4.896], [0.0, 0.0, -3.81], [0.0, 3.079, -3.81], [-6.157, 3.079, -3.81], [-6.157, 6.157, -3.81], [0.0, 6.157, -3.81], [-3.079, 3.079, -3.81], [-3.079, 6.157, -3.81], [0.0, 1.539, -2.721], [0.0, 4.618, -2.721], [-6.157, 4.618, -2.721], [-6.157, 7.696, -2.721], [-3.079, 1.539, -2.721], [-3.079, 4.618, -2.721], [-3.079, 7.696, -2.721], [-4.618, 7.696, -1.633], [-7.696, 4.618, -1.633], [-4.618, 1.539, -1.633], [-4.618, 4.618, -1.633], [1.539, 4.618, -1.633], [-1.539, 1.539, -1.633], [-1.539, 4.618, -1.633], [-7.696, 3.079, -0.544], [-7.696, 6.157, -0.544], [-4.618, 3.079, -0.544], [-4.618, 6.157, -0.544], [1.539, 6.157, -0.544], [-1.539, 3.079, -0.544], [-1.539, 6.157, -0.544], [-3.079, 6.157, 0.544], [-6.157, 3.079, 0.544], [0.0, 6.157, 0.544], [-3.079, 3.079, 0.544], [-6.157, 6.157, 0.544], [0.0, 0.0, 0.544], [0.0, 3.079, 0.544], [-3.079, 7.696, 1.633], [-6.157, 4.618, 1.633], [-3.079, 1.539, 1.633], [-3.079, 4.618, 1.633], [-6.157, 7.696, 1.633], [0.0, 1.539, 1.633], [0.0, 4.618, 1.633], [-1.539, 4.618, 2.721], [-4.618, 1.539, 2.721], [1.539, 4.618, 2.721], [-1.539, 1.539, 2.721], [-4.618, 4.618, 2.721], [-4.618, 7.696, 2.721], [-7.696, 4.618, 2.721], [-1.539, 6.157, 3.81], [-4.618, 3.079, 3.81], [1.539, 6.157, 3.81], [-1.539, 3.079, 3.81], [-4.618, 6.157, 3.81], [-7.696, 3.079, 3.81], [1.539, 3.079, 3.81], [0.001, 3.082, 4.899], [-0.0, 6.156, 4.899], [-6.156, 6.156, 4.899], [0.001, -0.0, 4.9], [-3.078, 3.084, 4.901], [-3.078, 6.154, 4.901], [-6.155, 3.079, 4.901], [0.012, 1.544, 5.982], [-3.075, 1.542, 5.982], [-6.164, 7.693, 5.99], [-3.08, 7.692, 5.988], [-6.145, 4.621, 5.99], [-0.006, 4.62, 5.994], [-3.076, 4.621, 6.0], [-1.528, 1.541, 7.061], [-7.681, 4.62, 7.073], [-1.535, 7.695, 7.069], [-4.625, 7.695, 7.074], [1.528, 4.621, 7.085], [-4.612, 4.622, 7.095], [-1.539, 4.623, 7.099], [-7.686, 3.082, 8.14], [1.546, 6.169, 8.146], [-4.611, 3.077, 8.16], [1.535, 3.075, 8.175], [-1.534, 3.075, 8.168], [-1.535, 6.164, 8.18], [-4.626, 6.158, 8.19], [-6.158, 2.952, 9.254], [0.015, 0.033, 9.253], [-3.078, 2.914, 9.267], [0.027, 6.32, 9.274], [-0.009, 2.957, 9.285], [-3.074, 6.335, 9.289], [-6.172, 6.248, 9.293], [-1.217, 4.674, 11.651], [-4.74, 4.662, 11.65], [2.384, 4.686, 11.755], [-8.271, 4.655, 11.738], [-2.626, 1.586, 11.819], [-3.186, 7.759, 11.835], [-4.93, 6.737, 13.107], [-1.309, 6.734, 13.119], [0.721, 3.642, 13.145], [-2.84, 3.657, 13.17], [-0.769, 0.572, 13.153], [-6.405, 3.662, 13.182], [-3.056, 5.685, 14.439], [0.529, 5.674, 14.449], [-6.632, 5.701, 14.45], [-5.096, 8.774, 14.466], [-0.979, 2.624, 14.466], [-4.565, 2.629, 14.477], [-2.592, 3.784, 17.942], [-1.052, 6.862, 17.939], [-4.644, 6.862, 17.937], [0.999, 3.783, 17.94], [-6.184, 3.784, 17.941], [-0.54, 0.705, 17.942], [-2.772, 5.833, 19.302], [-4.31, 2.755, 19.306], [-7.902, 2.755, 19.303], [0.82, 5.833, 19.304], [-6.364, 5.834, 19.302], [-0.718, 2.755, 19.306], [-2.437, 1.717, 20.664], [-0.9, 4.796, 20.663], [-4.491, 4.797, 20.663], [-8.081, 4.796, 20.664], [-2.95, 7.874, 20.661], [-6.543, 7.873, 20.66]]}}], "notes_on_the_results": {"notes": ["the relaxation of cell 3 stopped before it had settled, so those values aren't a fully relaxed interface's", "the search could add or remove atoms at the chemical potentials given, as if from a reservoir, and the interface energy includes what that gained; had the two crystals been their only source, with pure elements left over, the same cells would give 1.04 J/m², or less if those elements reacted in turn"]}, "run_times": ["structure search with the learned potential PET-MAD, 3 runs (159 to 215 atoms): 541 to 772 s each on 16 vCPUs (AMD EPYC, Intel Xeon).", "r²SCAN relaxation in our DFT code, 3 runs (159 to 215 atoms): 116 to 753 s each on 16 vCPUs (AMD EPYC, Intel Xeon).", "r²SCAN single point in our DFT code (215 atoms): 339 s on 16 vCPUs (AMD EPYC).", "r²SCAN single point in our DFT code, 2 runs (159 to 187 atoms): 138 to 161 s each on 16 vCPUs (AMD EPYC)."]}